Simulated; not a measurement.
{"what": "The least recoil energy that knocks W off a surface, as in sputtering and in the ion step of plasma atomic layer etching", "surface": "bare W(110), then modified (added Cl: 6 in the cell, or 7.1 per nm²)", "kick": "It's given to the W atom, along the outward normal.", "series": "Other records change the material, its ending, the modifier, its coverage, the kicked atoms or the angle.", "method": "Born–Oppenheimer molecular dynamics in plane-wave PAW DFT, with r²SCAN in VASP, a cutoff of 400 eV and no dipole correction. It has a shifted 2×2 mesh, Gaussian smearing of 0.2 eV, whose free energy it follows, and the PAW files Cl and W.", "search": "The kicked atoms are given one common velocity, and the rest start still, at 0 K. Velocity Verlet moves them on VASP's forces, with no thermostat and a time step that keeps each move under about 0.1 Å. As bonds stretch, the electrons are solved again from spin-polarised starts, and a lower state is taken. A trial near the threshold then goes back to about where that state became the lower. The energy that it still gains is added to the outward motion of the kicked atoms and their ligands. A trial ends once the leading atom has turned back, or has come clear, with whatever it carries, by 2.5 Å more than the covalent radii's sum and at least 4 Å, or by 0.8 Å less once it's over the whole slab and pulled by under 0.2 eV/Å. One that does neither in 1.6 ps or 700 steps, or that nears the slab's next image, counts as not leaving. One that is clear counts as leaving if it has energy to spare. That is its kinetic energy along the normal, less the binding that remains and the numerical drift of the total energy, of which a hot molecule, or one with atoms that weren't kicked, is charged only its rise's share. The binding comes from the slab and the fragment calculated apart, each neutral and as it stands. Kicks are tried until one that takes it off and one that doesn't lie within 6%. That assumes that a stronger kick never does less, which can fail where the atom runs into others or can take them with it. Where that seemed likely, a weaker kick was tried too.", "limits": "This is one site and one direction, and counts only the first flight. What leaves is taken to be neutral, and the electrons stay in their lowest state that was found. Their total spin is free to change, which a real flight may be too quick for, and would then cost more. There are no vibrations, which would spread the threshold, and no spin–orbit coupling, which would lower it for a heavy open-shell atom. It isn't the ion energy at which sputtering begins, since an ion passes on only part of its energy, and that has to be turned outwards.", "check_against_measurements": "Three thresholds in r²SCAN were checked against electron-beam damage. A threshold's largest part is the energy to free an atom, which was checked by 24 elements' cohesive energies, without zero-point or spin–orbit terms. In r²SCAN those are a mean of 0.36 eV (6%) off, and the differences between elements 0.51 eV (25%), of which 94% have the right sign. The three thresholds meet the marks that were set beforehand, but those differences miss theirs, of 20%, so a comparison between elemental solids is rough. W's own cohesive energy is 8.06 eV, 9.4% under the measured one (Kittel, 2005). Its bonds to other elements weren't checked.", "slab": "W₆₀Cl₆, over 85 Å². The slab was cut from the bulk crystal, with 5 atomic layers. The lowest 2 are held at the bulk's places. The modified layer is the lowest, in r²SCAN+rVV10 in our DFT code, of those that learned potentials proposed after 12,001 trial structures. A plasma leaves a layer that is less ordered, and often thicker. Its lattice is r²SCAN+rVV10's, from our DFT code. Its free atoms were relaxed in r²SCAN in VASP, to a largest force of 0.03 eV/Å.", "threshold_in_r²SCAN": {"eV": 12.8, "between_eV": [12.49, 13.18], "found": "as the middle of those two kicks, to within 2.7%", "the_W_leaves_just_above_it_as": "WCl"}, "the_kicked_atoms": {"about": "In r²SCAN, before the kick. Bonds are judged by distance, up to 1.25 times the covalent radii's sum, but none is counted between a compound's cations, and only one for an H on a non-metal. Bader's charges scatter by about 0.1 e between like atoms.", "kicked_mass_Da": 183.8, "depth_of_the_W_under_the_highest_atom_Å": 1.93, "bonds_to_the_rest_Å": {"W–W": [2.63, 2.65, 2.75, 2.75, 2.83, 2.84, 3.09, 3.19, 3.19, 3.22], "W–Cl": [2.67, 2.68]}, "in_the_way": "Going straight, a kicked W would pass 1.92 Å from Cl 60. They're 2.68 Å apart at rest, and their covalent radii sum to 2.64. So it probably has to squeeze past, and the threshold may not be a measure of its bonds alone.", "Bader_charges_e": {"the_kicked_W": 0.23, "mean_of_the_atoms_that_hold_it": {"Cl": -0.58, "W": 0.16}}}, "frozen_removal_energy": {"about": "The energy to take the kicked atoms far away with every atom frozen, theirs and the slab's, as single points on the r²SCAN structure. The slab and the free atoms are each neutral, and each the lowest that a few starting spins led to. The other methods start from r²SCAN's electronic states, and only rVV10 has long-range dispersion. Nothing relaxes, so it's more than a desorption energy.", "eV": {"r²SCAN": 9.2, "r²SCAN+rVV10": 9.64, "PBEsol": 10.69, "RPBE": 8.55}, "the_methods": "agree that it costs energy", "spread_eV": 2.14, "spread_%_of_r²SCAN's": 23.2, "moments_in_r²SCAN_μB": {"free W": 6, "the slab that is left": 0.03}, "note": "That is r²SCAN's lowest state of the free atom, but the real one's has 4 unpaired electrons, by ASE's table."}, "trials_in_r²SCAN": [{"kick_eV": 12.49, "outcome": "the W turned back", "after_fs": 573, "steps_calculated": 140, "highest_rise_Å": 4.51, "gained_by_changes_of_spin_state_eV": 0.03, "drift_of_the_total_energy_%_of_the_kick": -0.2}, {"kick_eV": 13.18, "outcome": "WCl leaves", "after_fs": 455, "steps_calculated": 114, "highest_rise_Å": 5.29, "kinetic_energy_along_the_normal_eV": 0.29, "binding_that_remains_eV": 0.07, "spare_eV": 0.25, "gained_by_changes_of_spin_state_eV": 0.03, "drift_of_the_total_energy_%_of_the_kick": -0.3}], "the_slowest_flight_that_left": {"about": "In r²SCAN, after the kick of 13.18 eV. The rise, the kinetic energy and the pull are along the normal, for the centre of mass of the kicked atoms with any ligands that hung on them, less any that have broken away. Their moment is that within the PAW spheres, which hold only part of it.", "columns": ["fs", "rise_Å", "kinetic_energy_eV", "the_cell's_potential_energy_eV", "pull_back_eV_per_Å", "moment_μB"], "rows": [[15.07, 0.55, 11.83, 1.32, 4.8, 0.0], [31.36, 1.08, 8.55, 3.64, 6.08, 0.98], [47.26, 1.53, 6.49, 4.48, 3.57, 2.23], [69.23, 2.06, 4.76, 6.77, 3.11, 3.31], [95.0, 2.58, 3.22, 9.21, 2.69, 3.84], [121.79, 3.03, 2.17, 10.25, 1.94, 4.06], [157.51, 3.51, 1.48, 10.2, 1.03, 4.26], [202.17, 4.02, 1.03, 9.92, 1.03, 4.05], [260.22, 4.52, 0.43, 10.71, 1.24, 3.76], [367.31, 5.0, 0.12, 10.2, 0.2, 3.96]], "hardest_pull_eV_per_Å": 6.86, "at_a_rise_of_Å": 0.91, "as_WCl_comes_clear": {"angle_from_the_normal_deg": 20, "kinetic_energy_of_its_sideways_motion_eV": 0.04, "kinetic_energy_of_its_rotation_and_vibration_eV": 0.47, "kinetic_energy_of_the_slab_eV": 1.37, "largest_move_of_an_atom_of_the_slab_Å": 1.84}}, "least_energy_of_a_particle_that_could_give_the_kick": {"about": "By the kinematics of one elastic head-on collision, from the r²SCAN threshold. They hold only for one direct hit from behind the atom, as by an electron that has crossed a thin foil, and aren't thresholds for a plasma's ions.", "an_ion_eV": {"He": 154.0, "Ne": 36.0, "Ar": 21.9, "Kr": 14.9, "Xe": 13.2}, "an_electron_keV": 655.0}, "tests_of_the_method": {"The frozen removal energy in r²SCAN on a shifted 4×4 mesh": {"eV": 9.24, "difference_eV": 0.04, "difference_%": 0.5}}, "structure": {"about": "In Å, with atoms counted from 0.", "cell": [[10.485, 0.0, 0.0], [-3.813, 8.088, 0.0], [0.0, 0.0, 24.9]], "symbols": ["W", "W", "W", "W", "W", "W", "W", "W", "W", "W", "W", "W", "W", "W", "W", "W", "W", "W", "W", "W", "W", "W", "W", "W", "W", "W", "W", "W", "W", "W", "W", "W", "W", "W", "W", "W", "W", "W", "W", "W", "W", "W", "W", "W", "W", "W", "W", "W", "W", "W", "W", "W", "W", "W", "W", "W", "W", "W", "W", "W", "Cl", "Cl", "Cl", "Cl", "Cl", "Cl"], "positions": [[-0.477, 4.718, 2.0], [0.0, 7.414, 2.0], [1.43, 0.674, 2.0], [1.906, 3.37, 2.0], [2.383, 6.066, 2.0], [4.289, 2.022, 2.0], [4.766, 4.718, 2.0], [5.242, 7.414, 2.0], [6.672, 0.674, 2.0], [7.149, 3.37, 2.0], [-2.86, 6.066, 2.0], [-0.953, 2.022, 2.0], [0.953, 5.392, 4.235], [5.242, 0.0, 4.235], [2.86, 1.348, 4.235], [3.336, 4.044, 4.235], [3.813, 6.74, 4.235], [5.719, 2.696, 4.235], [6.196, 5.392, 4.235], [0.0, 0.0, 4.235], [8.102, 1.348, 4.235], [-1.906, 4.044, 4.235], [-1.43, 6.74, 4.235], [0.477, 2.696, 4.235], [2.384, 6.063, 6.463], [6.67, 0.676, 6.481], [4.29, 2.019, 6.463], [4.764, 4.72, 6.481], [5.241, 7.415, 6.456], [7.147, 3.371, 6.456], [-2.859, 6.069, 6.479], [1.434, 0.673, 6.462], [-0.952, 2.025, 6.479], [-0.472, 4.717, 6.462], [0.004, 7.407, 6.488], [1.91, 3.363, 6.488], [3.812, 6.737, 8.707], [8.109, 1.336, 8.677], [5.719, 2.693, 8.707], [6.203, 5.38, 8.677], [0.003, -0.001, 8.704], [-1.903, 4.043, 8.704], [-1.426, 6.734, 8.708], [2.866, 1.337, 8.728], [0.481, 2.69, 8.708], [0.96, 5.381, 8.728], [5.245, -0.006, 8.708], [3.339, 4.038, 8.709], [5.256, 7.39, 10.8], [-0.976, 2.013, 10.908], [7.163, 3.346, 10.8], [-2.883, 6.056, 10.908], [1.422, 0.691, 10.823], [-0.484, 4.735, 10.823], [0.047, 7.324, 10.954], [4.268, 2.036, 10.815], [1.953, 3.28, 10.954], [2.362, 6.08, 10.815], [6.703, 0.69, 10.916], [4.797, 4.734, 10.916], [-1.865, 7.47, 12.829], [3.053, 4.844, 12.823], [-5.525, 0.8, 12.823], [6.596, 4.512, 12.883], [0.041, 3.426, 12.829], [-1.983, 0.468, 12.883]], "held_atoms": [0, 1, 2, 3, 4, 5, 6, 7, 8, 9, 10, 11, 12, 13, 14, 15, 16, 17, 18, 19, 20, 21, 22, 23], "kicked_atoms": [54], "direction_of_the_kick": [0, 0, 1], "moves_of_over_0.2_Å_by_the_end_of_the_trial_at_13.18_eV": {"W 51": [0.08, -0.04, -0.19], "W 54": [-0.19, 0.78, 5.29], "W 56": [-0.02, 0.06, -0.25], "W 58": [-0.02, -0.12, -0.17], "Cl 60": [1.35, -0.2, -0.9], "Cl 61": [-0.15, -0.06, -0.21], "Cl 62": [0.8, -1.54, 4.02], "Cl 63": [-1.05, -1.49, -0.28], "Cl 64": [-0.18, -0.15, 0.01], "Cl 65": [-0.23, 0.0, -0.22]}}, "run_times": ["r²SCAN relaxation in VASP (66 atoms): 1,658 s on 32 vCPUs (AMD EPYC).", "single point in VASP (r²SCAN), 5 runs (64 to 66 atoms): 331 to 903 s each on 32 vCPUs (AMD EPYC, Intel Xeon).", "single points of a free atom or molecule in VASP, in several spin states (r²SCAN), 2 runs (1 to 2 atoms): 281 to 588 s each on 16 vCPUs (AMD EPYC).", "a leg of a r²SCAN trajectory in VASP, 15 runs (66 atoms): 949 to 5,814 s each on 32 vCPUs (AMD EPYC, Intel Xeon).", "single points in VASP (r²SCAN, r²SCAN+rVV10, PBEsol, RPBE), 2 runs (65 to 66 atoms): 524 to 542 s each on 32 vCPUs (AMD EPYC).", "single points of a free atom or molecule in VASP, in several spin states (r²SCAN, r²SCAN+rVV10, PBEsol, RPBE) (1 atoms): 1,094 s on 16 vCPUs (AMD EPYC).", "r²SCAN single point in VASP, with Bader's charges by critic2 (66 atoms): 259 s on 32 vCPUs (AMD EPYC)."]}